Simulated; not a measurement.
{"formula": "FeNiSb6", "space_group": "C2/m", "property": "electric field gradients and quadrupole couplings", "method": {"name": "r²SCAN", "program": "our DFT code", "known_error": "In our tests on 74 crystals, 83 quadrupole couplings of various elements lay typically 10% from the measured ones, and within 25% four times in five, though small ones can be far off."}, "notes": ["The gradients are for atoms at rest. Vzz is the tensor's principal value of largest size. A coupling is the size of eQVzz/h, for the isotope's tabulated quadrupole moment Q (Stone, IAEA, INDC(NDS)-0833, 2021). A site's number counts its element's sites in the structure's order.", "Spin–orbit coupling is left out, which can move the gradients at and beside Sb. In our tests it moved some heavy elements' by next to nothing, and Bi's in Bi₂Se₃ by over half.", "The gradient at Ni is less sure than the known error says. In our repeats of gradients over 0.3 × 10²¹ V/m² that passed our other checks, our DFT code's and VASP's sizes differed by over a quarter at 17 of 48 sites of Ni and 12 of 44 of Ir, against 4% of all others."], "caution": "Some of these results are doubtful; see the notes after them.", "values": {"sites": {"Fe": {"Vzz_1e21_V_per_m2": -1.43, "asymmetry": 0.22}, "Ni": {"Vzz_1e21_V_per_m2": -1.95, "asymmetry": 0.36, "isotope": "61Ni", "quadrupole_coupling_size_MHz": 7.65, "highest_NQR_line_MHz": 3.91}, "Sb1": {"Vzz_1e21_V_per_m2": -4.42, "asymmetry": 0.68, "Vzz_axis": "along b", "isotope": "121Sb", "quadrupole_coupling_size_MHz": 58.1, "highest_NQR_line_MHz": 16.2}, "Sb2": {"Vzz_1e21_V_per_m2": -28.1, "asymmetry": 0.58, "Vzz_axis": "along b", "isotope": "121Sb", "quadrupole_coupling_size_MHz": 368, "highest_NQR_line_MHz": 105}, "Sb3": {"Vzz_1e21_V_per_m2": -18.9, "asymmetry": 0.37, "Vzz_axis": "towards a neighbouring Fe", "isotope": "121Sb", "quadrupole_coupling_size_MHz": 248, "highest_NQR_line_MHz": 72.7}, "Sb4": {"Vzz_1e21_V_per_m2": -18.4, "asymmetry": 0.41, "Vzz_axis": "towards a neighbouring Fe", "isotope": "121Sb", "quadrupole_coupling_size_MHz": 242, "highest_NQR_line_MHz": 70.5}}}, "structure": {"cell": {"a": 12.836, "b": 9.1, "c": 9.095, "beta": 134.85}, "sites": [["Fe", "4e", 0.25, 0.25, 0], ["Ni", "4f", 0.25, 0.25, 0.5], ["Sb", "4i", 0.1595, 0, 0.5027], ["Sb", "4i", 0.1725, 0, 0.8323], ["Sb", "8j", 0.0038, 0.3416, 0.6689], ["Sb", "8j", 0.1581, 0.1651, 0.1549]], "relaxed_in": "r²SCAN", "starting_structure": "a calculated one from the Materials Project"}, "ground_state": {"method": "r²SCAN", "program": "our DFT code", "energy_above_hull_meV_per_atom": 0, "magnetic_order": "none"}, "notes_on_the_results": {"notes": ["By Löwdin's projections, Sb2's p orbital along the axis of Vzz holds 1.24 electrons, and the two across it 1.02 each on average; Sb3's p orbital along the axis of Vzz holds 1.20 electrons, and the two across it 1.05 each on average; Sb4's p orbital along the axis of Vzz holds 1.20 electrons, and the two across it 1.05 each on average. These counts move charge from anions to cations, so they compare only between sites with like neighbours, and to about 0.03 electron. In our tests such counts followed large changes of a gradient, but not always those of about 10%.", "At Fe and Ni, a coarser mesh of k-points may change the gradient by up to a quarter, or by 0.04 × 10²¹ V/m² where it is small.", "The remaining notes are on the crystal's structure and ground state.", "The ground state's bands, in r²SCAN, touch or overlap only slightly, and that functional can close a real gap."]}, "run_times": {"this_property": ["Our DFT code, r²SCAN single point with electric field gradients, 2 runs (16 atoms): 28 s (256 k-points) and 40 s (500 k-points) on 16 vCPUs (AMD EPYC).", "Our DFT code, r²SCAN single point (16 atoms, 256 k-points): 34 s on 16 vCPUs (AMD EPYC).", "Together these used 27 vCPU-minutes."]}}